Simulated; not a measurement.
{"formula": "SrBiRuO6", "space_group": "P-31c", "property": "magnetic ground state among collinear orders", "method": {"name": "r²SCAN", "program": "dft", "known_error": "On insulators without a U in our tests, it told rightly whether a magnet has a net moment or is an antiferromagnet in 124 of 135, missed measured ordered moments by 0.4 μB on average, and gave an order to 9 of 22 that really have none. Its competing phases and elements may have used one too. Put on one zero, their energies agreed within 0.13 meV per atom in nine of ten, but about one magnetic run in fifty ended in another state."}, "notes": ["The moments are spins alone, and a site's is that within a sphere whose radius is about 0.4 of its atom's shortest bond. That holds only a third to three quarters of a 4d or 5d ion's spin.", "The values with spin–orbit coupling rest on a further run, with no atom moved and the spins started along c. All the others leave it out.", "The magnetic orders were compared without spin–orbit coupling, which is strong on Ru, and can change which is lowest."], "caution": "Some of these results are doubtful; see the notes after them.", "structure": {"cell": {"a": 5.406, "c": 10.621}, "sites": [["Sr", "2b", 0, 0, 0], ["Bi", "2c", "1/3", "2/3", 0.25], ["Ru", "2d", "2/3", "1/3", 0.25], ["O", "12i", 0.0248, 0.3847, 0.6456]], "relaxed_in": "r²SCAN", "starting_structure": "a calculated one from the Alexandria database"}, "values": {"magnetic_order": "antiferromagnetic", "kind_of_order_is_decided_in_this_method": true, "net_moment_μB_per_formula_unit": 0.0, "site_moments_μB": {"Ru": [1.46, -1.46], "O": [0.13, -0.13, 0.09, -0.09]}, "with_spin_orbit": {"sizes_of_spin_moments_μB": {"Ru": 1.46}}, "without_it_on_the_same_k_points": {"sizes_of_spin_moments_μB": {"Ru": 1.46}}, "list_of_orders": [{"order": "the ground state's order (spins opposed in 2/3 of the Ru–Ru pairs at 5.40 Å and 1/3 at 6.17 Å)", "energy_meV_per_magnetic_atom": -56}, {"order": "spins opposed in 2/3 of the Ru–Ru pairs at 5.40 Å and half at 6.17 Å", "energy_meV_per_magnetic_atom": -56}, {"order": "spins opposed in 2/3 of the Ru–Ru pairs at 5.40 Å and 2/3 at 6.17 Å", "energy_meV_per_magnetic_atom": -56}, {"order": "spins opposed in none of the Ru–Ru pairs at 5.40 Å and all at 6.17 Å", "energy_meV_per_magnetic_atom": -1.8}, {"order": "parallel spins", "energy_meV_per_magnetic_atom": 0}]}, "ground_state": {"method": "r²SCAN", "program": "dft", "energy_above_hull_meV_per_atom": 18}, "notes_on_the_results": {"notes": ["By their coarse meshes of k-points, the list's energies can be several meV off.", "Spins are opposed in 2/3 of the Ru–Ru pairs at 5.41 Å and in 1/3 at 6.16 Å. The spins form (100) layers 1.6 to 3.1 Å apart, two up and two down.", "This is the lowest state found from seven collinear starts. The list's distances and energies, per Ru, are from rougher runs with fewer k-points, on the structure relaxed from parallel spins. With the two compared states relaxed and with the full k-points, this state lies 60 meV per Ru below parallel spins. The list leaves out further states, from −0.9 up.", "By our own fit to the orders' energies, the Ru–Ru pairs at 5.40 Å favour opposed spins, yet this order has 1/3 of them parallel. So a non-collinear order, which this search leaves out, is likely to be lower.", "Without a U, the gap in r²SCAN of a compound with moments on an open d shell can be several times too narrow."]}}